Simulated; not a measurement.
{"formula": "KPH2Cl8", "space_group": "P-1", "property": "relaxed structure and formation energy", "method": {"name": "r²SCAN+rVV10", "program": "dft"}, "notes": ["The hull is built from a list of measured and predicted phases of these elements, in the same method. Most of those were relaxed by a learned potential and then loosely by DFT, which in a few left the potential's cell as it was.", "A label such as Cl1 counts that element's sites, in the structure's order.", "The formation energy is relative to bcc K, black P (measured enthalpies usually start from red P or else from white P, which lies higher), H₂ molecules and Cl₂ molecules.", "Our list of phases has no other structure of this formula, so none was compared.", "The gap of a halide in r²SCAN+rVV10 is typically 25 to 35% too narrow, by our tests."], "caution": "Some of these results are doubtful; see the notes after them.", "values": {"formation_energy_eV_per_atom": -0.984, "energy_above_hull_meV_per_atom": 33, "cohesive_energy_eV_per_atom": 2.62, "band_gap_eV": 2.34, "gap_is_direct": false, "least_direct_gap_eV": 2.43, "density_g_per_cm3": 2.23, "volume_Å3_per_atom": 22.09, "magnetic_order": "none", "dimensions_of_bonding": 3, "is_polar": false, "nearest_neighbours_Å": {"H–Cl": 1.3, "P–Cl": 2.14, "K–Cl": 3.34}, "neighbours": {"K": "12 Cl at 3.34 to 3.81 Å [KCl₁₂ cuboctahedron]", "P": "6 Cl (2 at 2.14, 2 at 2.16 and 2 at 2.18 Å)", "H": "1 Cl at 1.30 Å, facing 1 Cl at 2.21 Å (Cl–H···Cl 167°)", "Cl1 and Cl3": "1 P at 2.14 to 2.18 Å and 1 K at 3.34 to 3.36 Å", "Cl2": "1 P at 2.16 Å and 2 K at 3.36 and 3.81 Å", "Cl4": "1 H at 1.30 Å and 2 K at 3.44 Å (K–Cl–K 122°)"}, "shortest_distances_of_other_pairs_Å": {"K–P": 4.11}, "lowest_mixture_of_other_formulas": [{"formula": "PCl5", "space_group": "C2/m", "share_of_atoms": 0.5, "formation_energy_eV_per_atom": -0.825, "structure_is_from": "the Materials Project"}, {"formula": "KH3Cl4", "space_group": "R-3c", "share_of_atoms": 0.333, "formation_energy_eV_per_atom": -1.067, "structure_is_by_analogy": true}, {"formula": "KHCl2", "space_group": "I4/mcm", "share_of_atoms": 0.167, "formation_energy_eV_per_atom": -1.495, "structure_is_by_analogy": true}], "energy_above_that_mixture_meV_per_atom": 33}, "structure": {"cell": {"a": 6.007, "b": 6.187, "c": 8.221, "alpha": 61.35, "beta": 91.03, "gamma": 82.99}, "sites": [["K", "1a", 0, 0, 0], ["P", "1b", 0, 0, 0.5], ["H", "2i", 0.6112, 0.5204, 0.2761], ["Cl", "2i", 0.2853, 0.0181, 0.6497], ["Cl", "2i", 0.0978, 0.2911, 0.2445], ["Cl", "2i", 0.1999, 0.7227, 0.4489], ["Cl", "2i", 0.4581, 0.3126, 0.8949]], "relaxed_in": "r²SCAN+rVV10", "before_relaxation": {"source": "a calculated one from the Alexandria database", "space_group": "P-1", "cell": {"a": 6.408, "b": 7.059, "c": 8.639, "alpha": 77.8, "beta": 80.52, "gamma": 67.99}, "sites": [["K", "1a", 0, 0, 0], ["P", "1b", 0, 0, 0.5], ["H", "2i", 0.4609, 0.7387, 0.2513], ["Cl", "2i", 0.0755, 0.1895, 0.6349], ["Cl", "2i", 0.0841, 0.1871, 0.2819], ["Cl", "2i", 0.349, 0.7906, 0.499], ["Cl", "2i", 0.4752, 0.29, 0.8973]]}}, "notes_on_the_results": {"notes": ["DFT reaches this structure both by itself and after a learned potential has taken the relaxation's first steps. No distortion of lower symmetry was looked for, except any that an order of spins or orbitals brings, so the crystal may be unstable against one.", "The crystal's relaxation moved far from the starting structure.", "The crystal's strongest bonds, judged by their lengths, formed chains before its relaxation, and now form a three-dimensional network. A bond that joins them, K–Cl, has shortened from 4.16 to 3.44 Å.", "The PCl₅ in the mixture lies 8 meV per atom below a measured form, which is in space group P4/n (COD 1538496).", "No moments survive from a start with parallel spins.", "The band gap is indirect, from a point near k = (−0.43, 0.21, 0.63) to Γ. The least direct gap lies at the zone-boundary point k = (0.5, 0.5, 0.5). Here k is in the reciprocal axes of the conventional cell."], "on_the_method": {"known_error": "On compounds with a large volume per atom in our tests, it missed measured formation enthalpies by 0.06 eV per atom and volumes by 1.7% on average. Its competing phases and elements may have used any of our builds. Put on one zero, their energies agreed within 0.13 meV per atom in nine of ten, but about one magnetic run in fifty ended in another state."}}, "run_times": {"relaxation_and_ground_state": ["The learned potential PET-MAD, first guess at the structure, which DFT may not use (12 atoms): 12 s on 4 vCPUs (AMD EPYC).", "r²SCAN+rVV10 single point, 2 runs (12 atoms, 32 k-points, spin-polarised): 6 to 11 s each on 16 vCPUs (Intel Xeon).", "r²SCAN+rVV10 relaxation, 5 runs (12 atoms): from 5 s (36 k-points, 2 steps) to 31 s (18 k-points, 15 steps) on 16 vCPUs, summing to 76 s.", "r²SCAN+rVV10 single point with band energies, 3 runs (12 atoms, 36 k-points): from 6 s (bands at 30 k-points) to 11 s (bands at 145 k-points) on 16 vCPUs (Intel Xeon), summing to 25 s.", "Together these used 32 vCPU-minutes."]}}